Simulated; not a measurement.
{"reaction": "[Fe(H₂O)₆]³⁺ + C₂H₂N₃⁻ ⇌ [Fe(C₂H₃N₃)(OH)(H₂O)₄]²⁺ + H₂O", "what": "Binding of C₂H₂N₃⁻, to give Fe(III) with 1 × 1,2,3-triazole, at a net charge of +2", "ligand": {"name": "1,2,3-triazole", "as_a_neutral_molecule": "C₂H₃N₃", "SMILES_without_its_movable_protons,_and_with_its_donors_numbered": "c1c[n-:1][n:2][n:3]1"}, "about": "An equilibrium in water at 25 °C and infinite dilution, of the sort that decides what wet etches, cleans and polishes dissolve and keep in solution. A complex here has one central atom, and is given in its lowest form found, with whatever number of bound waters that has. Ions and ligands are crossed to fill series, so many of these species would really precipitate, polymerise or react further, or form too slowly to be seen, and none of that is considered.", "series": ["Binding of C₂H₂N₃⁻, to give M(III) with 1 × 1,2,3-triazole, at a net charge of +2", "Binding of L, with a charge of −1, to give Fe(III) with 1 × L, at a net charge of +2", "Binding of C₂H₂N₃⁻, to give Fe(III) with n × 1,2,3-triazole, at a net charge of +3 − n"], "method": {"solvent": "There are two models of the water, both inside a continuum. The fuller one gives each solute 12 explicit outer waters, beyond any that are bound to its centre. The other has no outer waters. The continuum has no hydrogen bonds, and hydrates small or highly charged ions too weakly, so without outer waters a reaction that neutralises charge is often too favourable by many powers of ten.", "structures": "The learned potential OrbMol-v2, with a cheap continuum and corrections from DFT, searched the number of bound waters, the donors, the protons' places, the shape and the conformation. The lowest forms were then relaxed in B3LYP-D4 by PySCF, in C-PCM water with SMD's radii, with def2-SVP on H to F, def2-TZVP on heavier atoms (less the main groups' f functions), and diffuse functions on N, chalcogens and halogens. They were ranked by their free energy in ωB97M-V, the main method, less 8 kJ/mol for each bound water, which is our estimate of its gain from outer waters. The lowest was given outer waters, as were any close second and any likely form with one or two more bound waters, which may last only among outer ones. The lowest of those was then taken, by that method and the potential's vibrations, or by DFT's own where those were in doubt. It's used in every method. The model with no outer waters uses the form from which that cluster was begun, which needn't be its own lowest. Except under its clusters, a species is described below as it is with no outer waters.", "outer_waters": "The learned potential searched about 250 arrangements of the outer waters on that form, and B3LYP-D4 relaxed the whole of the likeliest cluster in which the solute keeps its protons and ligands. Its vibrations are from one-sided differences of DFT's forces, less the potential's estimate of their anharmonic error. A solute X has the chemical potential of X(H₂O)₁₂, less that of (H₂O)₁₂ at a twelfth of the liquid's concentration. One minimum so stands for the liquid's many arrangements. Bound waters may come off as it relaxes, which leaves more than 12 outer ones, and those further ones are subtracted at water's own chemical potential. The solute's conformation isn't searched again among the waters, so it may keep an inner hydrogen bond that they would really open. A free ligand, or an ion with only water's ligands, usually has the mean of two or three independent searches. Any CCSD(T) value with outer waters is ωB97M-V's, plus what CCSD(T) changes in the reaction without them, in which each proton is for this counted as H₃O⁺ less H₂O. There is none if a species has another form among the waters.", "free_energies": "All methods share the terms for nuclear motion: a rigid rotor with B3LYP-D4's unscaled harmonic vibrations, from differences of its forces, with Grimme's free-rotor entropy for modes under about 100 cm⁻¹. Small imaginary wavenumbers, which waters' nearly free turns often give, count as real. The terms include the spin's multiplicity and the symmetry number, which for a complex and its clusters is that of its donors on the nearest ideal polyhedron, halved if it's chiral and its ligand isn't. A linear complex has the whole molecule's, if that is larger. Other forms, conformers and orbital degeneracy aren't counted. Solutes are at 1 mol/L, and water is the pure liquid.", "stand_ins": "So it searched again, with a closed-shell element standing in for the centre, for the forms of [Fe(C₂H₃N₃)(OH)(H₂O)₄]²⁺. DFT relaxed both results with the real element, and the second was taken if it was clearly lower or a new form.", "energies": "Final energies are single points by PySCF, in the def2-TZVPD basis with density fitting, in SMD's continuum of water at 25 °C, with SMD18's radii for Br and I and at least 2 Å for each metal. Elements past Kr have def2's scalar-relativistic core potentials, and there is no other relativity, no spin–orbit coupling and no counterpoise correction. The second continuum is C-PCM, with 1.2 times the van der Waals radii (1.32 Å for H, and at least 2.4 Å for metals) and no surface tensions. The values in a vacuum are on the same structures. There most ions with two or more negative charges don't bind their last electrons, which only the basis holds in. Open shells are unrestricted. Several fillings of the centre's open shell were tried where its levels lie close.", "water": "With outer waters, a water molecule's chemical potential is the step from (H₂O)₁₂ to (H₂O)₁₃, by the means of about 16 searches of each. Without them, it's that of one molecule in the continuum, at 55.34 mol/L.", "properties": "Charges, spins and Wiberg's bond orders are of ωB97M-V's orbitals in SMD, in intrinsic atomic orbitals that are built on the free atoms' Hartree–Fock orbitals. The frontier levels are that calculation's too, where the lowest empty one is often a diffuse state, and the dipole is about the centre of mass.", "tests": "Of 464 species that were searched again with twice the starts, 13 came out over 14 kJ/mol lower with outer waters, which is 2.5 powers of ten in a constant, and 13 as much higher. The largest fall was 25 kJ/mol. Of 925 searches of outer waters on ions that had several, 1 ended over 25 kJ/mol above their middle one, or the lower of two. Such a stray is left out, but wouldn't be noticed in a complex with a ligand, which nearly always has only one. In 189 reactions with no outer waters, ωB97M-V/def2-QZVPPD was 2.9 kJ/mol from the main method on average (4.2% of their free energies' mean size). In 189 reactions with no outer waters, ωB97M-V by Psi4 was 0.9 kJ/mol from the main method on average (1.3% of their free energies' mean size).", "runs": "The runs below include those on rival forms, whose warnings needn't apply to the forms that are used."}, "results": [{"model": "with 12 outer waters", "equation": "[Fe(H₂O)₆]³⁺ + C₂H₂N₃⁻ ⇌ [Fe(C₂H₃N₃)(OH)(H₂O)₄]²⁺ + H₂O", "known_error": "Against 553 binding constants that were measured, or follow from measured constants, ωB97M-V's values with 12 outer waters were 2.5 powers of ten off on average (50% of their mean size), with a mean error of +1.8. The other methods' average misses were: PBE0-D3(BJ) 3.3, r²SCAN-D4 2.9, CCSD(T) 2.5 (on 131). Between like-charged cases that differ only in the ion or the ligand, the 2741 changes were off by 67% of their measured mean size, and 92% of the 1754 of a power of ten or more had the right sign. Within one oxidation state, the 2708 changes were off by 67% of their measured mean size, and 92% of the 1736 of a power of ten or more had the right sign. The check of ωB97M-V, whose marks were 2 powers of ten, 50% and 85%, was missed. For the 270 with a ligand that we class, like this one, as binding by one donor, the mean error was +0.3, with a standard deviation of 1.9. For the 51 with this case's charges, the mean error was +0.3, with a standard deviation of 2.1. For the 19 with this ion, the mean error was +2.4, with a standard deviation of 4.2. Too few have this ligand to give an error for those.", "scatter": "Independent searches of one solute's outer waters scatter by about 6 kJ/mol, which here is a standard deviation of about 1.3 in the value.", "log₁₀ K of binding": {"ωB97M-V": 6.7, "PBE0-D3(BJ)": 6.3, "r²SCAN-D4": 6.9}, "agreement": "The 3 methods agree in sign, and span 0.6, or 9% of ωB97M-V's value. They share the structures and the model of the water, whose errors aren't in that spread."}, {"model": "with no outer waters", "equation": "[Fe(H₂O)₆]³⁺ + C₂H₂N₃⁻ ⇌ [Fe(C₂H₃N₃)(OH)(H₂O)₄]²⁺ + H₂O", "known_error": "Against 553 binding constants that were measured, or follow from measured constants, ωB97M-V's values with no outer waters were 9.3 powers of ten off on average (185% of their mean size), with a mean error of +9.3. The other methods' average misses were: PBE0-D3(BJ) 10.0, r²SCAN-D4 10.1, LC-ωPBE-D3(BJ) 10.4, CCSD(T) 9.1 (on 188). Between like-charged cases that differ only in the ion or the ligand, the 2741 changes were off by 121% of their measured mean size, and 93% of the 1754 of a power of ten or more had the right sign. Within one oxidation state, the 2708 changes were off by 120% of their measured mean size, and 93% of the 1736 of a power of ten or more had the right sign. The check of ωB97M-V, whose marks were 2 powers of ten, 50% and 85%, was missed. For the 270 with a ligand that we class, like this one, as binding by one donor, the mean error was +6.9, with a standard deviation of 5.1. For the 51 with this case's charges, the mean error was +10.5, with a standard deviation of 5.4. For the 19 with this ion, the mean error was +18.2, with a standard deviation of 9.7. Too few have this ligand to give an error for those.", "log₁₀ K of binding": {"ωB97M-V": 21.6, "PBE0-D3(BJ)": 23.1, "r²SCAN-D4": 23.6, "LC-ωPBE-D3(BJ)": 24.3}, "agreement": "The 4 methods agree in sign, and span 2.7, or 12% of ωB97M-V's value. They share the structures and the model of the water, whose errors aren't in that spread.", "in_another_continuum": {"ωB97M-V in C-PCM": 30.6}}], "free_energy's_parts_kJ_per_mol": {"ωB97M-V energy in a vacuum": -1493.4, "ωB97M-V SMD solvation": 1356.7, "B3LYP-D4 nuclear motion, with spin and symmetry": 13.6, "total with no outer waters": -123.2, "ωB97M-V change to the model with outer waters": 84.7, "total with 12 outer waters": -38.5}, "species": [{"species": "[Fe(H₂O)₆]³⁺", "spin": "sextet", "spins_tried": ["sextet"], "ωB97M-V_⟨S²⟩": 8.754, "coordination_number": 6, "shape": "octahedral", "bonds_to_the_centre": [{"donor": "H₂O", "B3LYP-D4_lengths_Å": [2.031, 2.032, 2.033, 2.034, 2.035, 2.036], "ωB97M-V_bond_orders": [0.27, 0.26, 0.27, 0.27, 0.27, 0.27]}], "ωB97M-V_charges_e": {"Fe": 2.03, "H₂O, on average": 0.16}, "ωB97M-V_spin_on_the_centre": 4.42, "most_positive_proton": {"on": "O", "ωB97M-V_charge_e": 0.46, "B3LYP-D4_bond_length_Å": 0.974}, "ωB97M-V_levels_eV": {"highest filled": -12.939, "lowest empty": -2.692}, "ωB97M-V_dipole_D": 3.85, "ωB97M-V_SMD_solvation_energy_kJ_per_mol": -1959.8, "B3LYP-D4_zero_point_energy_kJ_per_mol": 389.2, "symmetry_number": 24, "searched": {"relaxations by the learned potential": 264, "constitutions ranked by DFT": 7, "forms that DFT began to relax": 4}, "its_clusters_with_outer_waters": [{"hydrogen_bonds_given_to_the_outer_waters": 12, "hydrogen_bonds_taken_from_them": 2, "ωB97M-V_charge_on_them_e": 1.03, "B3LYP-D4_bonds_to_the_centre_Å": {"H₂O": [2.023, 2.024, 2.038, 2.044, 2.055, 2.057]}, "ωB97M-V_chemical_potential_less_that_with_no_outer_waters_kJ_per_mol": -102.1}, {"hydrogen_bonds_given_to_the_outer_waters": 12, "hydrogen_bonds_taken_from_them": 1, "ωB97M-V_charge_on_them_e": 1.04, "B3LYP-D4_bonds_to_the_centre_Å": {"H₂O": [2.01, 2.022, 2.025, 2.03, 2.066, 2.083]}, "ωB97M-V_chemical_potential_less_that_with_no_outer_waters_kJ_per_mol": -101.3}, {"hydrogen_bonds_given_to_the_outer_waters": 12, "hydrogen_bonds_taken_from_them": 1, "ωB97M-V_charge_on_them_e": 1.06, "B3LYP-D4_bonds_to_the_centre_Å": {"H₂O": [2.021, 2.022, 2.025, 2.046, 2.066, 2.074]}, "ωB97M-V_chemical_potential_less_that_with_no_outer_waters_kJ_per_mol": -102.6}]}, {"species": "C₂H₂N₃⁻", "spin": "singlet", "ωB97M-V_most_negative_donor's_charge_e": -0.39, "ωB97M-V_levels_eV": {"highest filled": -8.649, "lowest empty": 1.586}, "ωB97M-V_dipole_D": 5.22, "ωB97M-V_SMD_solvation_energy_kJ_per_mol": -267.9, "B3LYP-D4_zero_point_energy_kJ_per_mol": 119.5, "symmetry_number": 2, "searched": {"relaxations by the learned potential": 132, "constitutions ranked by DFT": 1, "forms that DFT began to relax": 2}, "its_clusters_with_outer_waters": [{"hydrogen_bonds_given_to_the_outer_waters": 0, "hydrogen_bonds_taken_from_them": 5, "ωB97M-V_charge_on_them_e": -0.35, "ωB97M-V_chemical_potential_less_that_with_no_outer_waters_kJ_per_mol": -11.2}, {"hydrogen_bonds_given_to_the_outer_waters": 0, "hydrogen_bonds_taken_from_them": 5, "ωB97M-V_charge_on_them_e": -0.39, "ωB97M-V_chemical_potential_less_that_with_no_outer_waters_kJ_per_mol": -6.7}, {"hydrogen_bonds_given_to_the_outer_waters": 0, "hydrogen_bonds_taken_from_them": 4, "ωB97M-V_charge_on_them_e": -0.36, "ωB97M-V_chemical_potential_less_that_with_no_outer_waters_kJ_per_mol": -7.9}]}, {"species": "[Fe(C₂H₃N₃)(OH)(H₂O)₄]²⁺", "spin": "sextet", "spins_tried": ["sextet"], "ωB97M-V_⟨S²⟩": 8.757, "coordination_number": 6, "shape": "octahedral", "opposite_each_other": ["H₂O and H₂O", "H₂O and OH", "H₂O and ring N (like atom 1) of C₂H₃N₃"], "bonds_to_the_centre": [{"donor": "ring N (like atom 1) of C₂H₃N₃", "B3LYP-D4_lengths_Å": [2.121], "ωB97M-V_bond_orders": [0.26]}, {"donor": "OH", "B3LYP-D4_lengths_Å": [1.826], "ωB97M-V_bond_orders": [0.71]}, {"donor": "H₂O", "B3LYP-D4_lengths_Å": [2.094, 2.102, 2.122, 2.162], "ωB97M-V_bond_orders": [0.22, 0.21, 0.2, 0.16]}], "ωB97M-V_charges_e": {"Fe": 1.89, "C₂H₃N₃": 0.19, "OH": -0.54, "H₂O, on average": 0.11}, "ωB97M-V_spin_on_the_centre": 4.3, "the_ligands'_movable_protons_are_on": {"ring N (like atom 1)": 1}, "most_positive_proton": {"on": "O", "ωB97M-V_charge_e": 0.448, "B3LYP-D4_bond_length_Å": 0.972}, "ωB97M-V_levels_eV": {"highest filled": -10.542, "lowest empty": -1.545}, "ωB97M-V_dipole_D": 7.29, "ωB97M-V_SMD_solvation_energy_kJ_per_mol": -840.3, "B3LYP-D4_zero_point_energy_kJ_per_mol": 453.5, "symmetry_number": 1, "searched": {"relaxations by the learned potential": 528, "constitutions ranked by DFT": 76, "forms that DFT began to relax": 18}, "B3LYP-D4_harmonic_wavenumbers_cm⁻¹": "47i 38 54 86 102 109 118 134 140 150 163 175 177 186 191 212 225 234 282 314 338 358 401 434 459 487 512 623 626 631 645 650 660 716 746 823 922 973 1003 1094 1109 1194 1241 1334 1404 1473 1560 1563 1569 1575 1578 3291 3305 3557 3645 3728 3729 3732 3783 3792 3804 3806 3811", "B3LYP-D4_atoms_Å": "Fe 0.000 0.000 0.000; C -1.966 -1.978 3.252; C -0.879 -1.822 2.416; N -1.179 -0.800 1.571; N -2.370 -0.322 1.831; N -2.839 -1.030 2.839; H -2.180 -2.658 4.072; H 0.064 -2.358 2.369; O 1.482 -1.004 0.363; O 0.822 1.039 -1.657; O 0.584 1.643 1.175; O -1.767 1.168 -0.435; O -0.854 -1.335 -1.370; H -0.128 2.199 1.534; H 0.250 1.115 -2.440; H -0.245 -1.917 -1.855; H -1.635 2.122 -0.567; H 2.247 -1.030 -0.234; H -3.769 -0.825 3.212; H 1.180 1.443 1.917; H -2.436 1.074 0.271; H -1.479 -0.976 -2.022; H 1.134 1.940 -1.466", "its_clusters_with_outer_waters": [{"hydrogen_bonds_given_to_the_outer_waters": 9, "hydrogen_bonds_taken_from_them": 3, "ωB97M-V_charge_on_them_e": 0.54, "B3LYP-D4_bonds_to_the_centre_Å": {"ring N (like atom 1) of C₂H₃N₃": [2.151], "OH": [1.853], "H₂O": [2.026, 2.089, 2.093, 2.213]}, "ωB97M-V_chemical_potential_less_that_with_no_outer_waters_kJ_per_mol": -35.0}], "the_first_cluster's_B3LYP-D4_atoms_Å": "Fe 0.000 0.000 0.000; C -1.955 -2.497 2.923; C -1.132 -2.335 1.823; N -1.140 -1.012 1.517; N -1.911 -0.364 2.354; N -2.402 -1.253 3.196; H -2.242 -3.368 3.507; H -0.555 -3.059 1.256; O 1.569 -0.920 0.354; O 0.680 1.136 -1.621; O 0.425 1.490 1.305; O -1.916 1.046 -0.362; O -0.660 -1.448 -1.354; H -0.115 2.322 1.425; H 0.219 0.991 -2.495; H 0.031 -1.640 -2.051; H -1.842 2.010 -0.621; H 2.232 -1.008 -0.348; H -3.030 -0.901 3.957; H 1.383 1.708 1.477; H -2.527 1.025 0.392; H -1.475 -1.198 -1.852; H 0.793 2.121 -1.503; O 2.959 2.188 1.713; H 3.581 1.717 1.093; H 3.295 2.023 2.607; O 3.140 0.016 -2.187; H 2.320 0.541 -2.036; H 3.562 0.409 -2.967; O -3.834 0.231 5.026; H -4.801 0.157 5.038; H -3.647 1.060 4.537; O 0.953 3.777 -1.398; H 1.445 4.232 -2.099; H 1.295 4.128 -0.529; O -1.706 3.629 -0.964; H -2.317 4.071 -1.573; H -0.789 3.810 -1.287; O -0.491 0.550 -3.954; H -0.576 1.221 -4.648; H -1.408 0.308 -3.688; O 1.121 -1.707 -3.340; H 1.928 -1.283 -2.981; H 0.665 -0.978 -3.808; O -0.993 3.716 1.714; H -1.695 3.335 2.289; H -1.412 3.838 0.834; O 4.590 0.857 0.029; H 4.117 0.556 -0.784; H 5.338 1.384 -0.291; O 1.689 4.588 1.063; H 0.820 4.431 1.480; H 2.234 3.818 1.343; O -2.753 -0.266 -2.643; H -3.665 -0.548 -2.809; H -2.768 0.307 -1.845; O -2.896 2.228 3.128; H -3.710 2.381 2.622; H -2.516 1.406 2.744"}], "run_times": ["a search by a learned potential (OrbMol-v2, with a cheap continuum), with single points by B3LYP-D4 in C-PCM water in PySCF, 3 runs (3 to 22 atoms): 18 to 140 s each on 8 vCPUs (AMD EPYC, Intel Xeon).", "relaxation of the likeliest forms by B3LYP-D4 in C-PCM water, in PySCF, 2 runs (22 to 23 atoms): 554 to 1,093 s each on 8 vCPUs (AMD EPYC).", "a search by a learned potential (OrbMol-v2, with a cheap continuum), with single points and forces by B3LYP-D4 in C-PCM water in PySCF, 3 runs (22 to 26 atoms): 166 to 2,474 s each on 8 vCPUs (AMD EPYC, Intel Xeon).", "relaxation of the likeliest forms by B3LYP-D4 in C-PCM water, in PySCF, 2 runs (3 to 7 atoms): 17 to 43 s each on 4 vCPUs (AMD EPYC).", "vibrations by B3LYP-D4 in C-PCM water, in PySCF, 2 runs (3 to 7 atoms): 5 to 39 s each on 4 vCPUs (AMD EPYC, Intel Xeon).", "def2-TZVPD single points in PySCF, in four functionals in SMD water, and in ωB97M-V also in C-PCM and a vacuum, 7 runs (3 to 23 atoms): 11 to 1,353 s each on 4 vCPUs (AMD EPYC).", "vibrations by B3LYP-D4 in C-PCM water, in PySCF, 2 runs (19 to 23 atoms): 302 to 814 s each on 16 vCPUs (AMD EPYC).", "a search of outer waters by a learned potential (OrbMol-v2, with a cheap continuum), 7 runs (43 to 59 atoms): 465 to 1,110 s each on 32 vCPUs (AMD EPYC, Intel Xeon).", "relaxation with outer waters by B3LYP-D4 in C-PCM water, in PySCF, 6 runs (43 to 55 atoms): 461 to 1,444 s each on 16 vCPUs (AMD EPYC, Intel Xeon).", "vibrations with outer waters by B3LYP-D4 in C-PCM water, in PySCF, 16 runs (43 to 59 atoms): 1,232 to 2,462 s each on 32 vCPUs (AMD EPYC, Intel Xeon).", "def2-TZVPD single points in PySCF, in three functionals in SMD water, 6 runs (43 to 55 atoms): 519 to 1,897 s each on 16 vCPUs (AMD EPYC, Intel Xeon).", "relaxation of the likeliest forms by B3LYP-D4 in C-PCM water, in PySCF (26 atoms): 846 s on 16 vCPUs (AMD EPYC).", "a search by a learned potential (OrbMol-v2, with a cheap continuum and a closed-shell stand-in for the centre), with single points and forces by B3LYP-D4 in C-PCM water in PySCF (23 atoms): 1,035 s on 8 vCPUs (AMD EPYC).", "relaxation with outer waters by B3LYP-D4 in C-PCM water, in PySCF (59 atoms): 1,176 s on 32 vCPUs (AMD EPYC).", "def2-TZVPD single points in PySCF, in three functionals in SMD water (59 atoms): 1,258 s on 32 vCPUs (AMD EPYC)."]}